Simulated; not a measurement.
{"formula": "In2SiS3", "space_group": "P-1", "property": "Seebeck coefficient against doping and temperature", "of": {"carriers": "holes"}, "method": {"name": "Boltzmann equation at a constant relaxation time, on HSE06's bands with spin–orbit coupling, as our own script fitted them to its levels and r²SCAN's", "program": "The DFT code and BoltzTraP2 26.3.1", "known_error": "In our only tests with gaps over 1 eV in r²SCAN, on three oxides and TiCoSb, whose gaps reach 2.2 eV, it fell short of all 14 measured coefficients, typically by a third."}, "notes": ["BoltzTraP2 interpolated the bands from 601 k-points that symmetry leaves distinct, and misses further points near the edges by about 2 meV.", "Each mass is that of one parabolic band with as many holes and the same conductivity or Seebeck coefficient.", "The values without an axis are for grains of all orientations side by side. In so low a symmetry the axes are the conductivity's principal ones, which are found anew at each doping and temperature.", "While one sign of carrier conducts, the coefficient depends on how the relaxation time changes with energy, and not on its length. The second set of values has scattering in proportion to the density of states, which in doped crystals missed measurements by more, nearly always falling short, and sometimes had the wrong sign.", "Doping only moves the Fermi level in the static crystal's bands, which is crude at 10²¹ per cm³. Phonon drag and polarons are left out, and whether the crystal can be so doped or so heated isn't calculated.", "The remaining notes are on the crystal's structure and ground state.", "The gap in r²SCAN+rVV10 is typically 20 to 30% too narrow, by our tests."], "caution": "Some of these results are doubtful; see the notes after them.", "structure": {"cell": {"a": 6.272, "b": 6.607, "c": 8.201, "alpha": 113.68, "beta": 93.75, "gamma": 101.52}, "sites": [["In", "2i", -0.0137, 0.1159, 0.3459], ["In", "2i", 0.2857, 0.738, 0.097], ["Si", "2i", 0.4506, 0.5716, 0.6821], ["S", "2i", 0.1219, 0.517, 0.724], ["S", "2i", 0.3246, 0.2708, 0.0784], ["S", "2i", 0.4984, 0.7499, 0.5097]], "relaxed_in": "r²SCAN+rVV10", "starting_structure": "a calculated one from the Alexandria database"}, "values": {"net_doping_per_cm3": [1e+18, 1e+19, 1e+20, 1e+21], "seebeck_coefficient_microvolt_per_K": {"300 K": [531, 335, 156, 46], "600 K": [632, 435, 244, 84], "900 K": [685, 487, 292, 113]}, "seebeck_coefficient_with_scattering_by_density_of_states_microvolt_per_K": {"300 K": [472, 276, 102, 30], "600 K": [565, 367, 179, 54], "900 K": [623, 425, 233, 77]}, "seebeck_coefficient_by_axis_microvolt_per_K": {"best conducting": {"300 K": [531, 335, 156, 46], "600 K": [631, 433, 242, 83], "900 K": [683, 485, 290, 111]}, "second": {"300 K": [528, 332, 155, 46], "600 K": [632, 434, 244, 84], "900 K": [686, 488, 292, 113]}, "third": {"300 K": [540, 343, 164, 48], "600 K": [642, 444, 252, 91], "900 K": [695, 497, 302, 123]}}, "conductivity_over_relaxation_time_1e18_per_ohm_m_s": {"300 K": [0.041, 0.41, 3.9, 30], "600 K": [0.036, 0.36, 3.5, 28], "900 K": [0.032, 0.32, 3.1, 26]}, "conductivity_over_relaxation_time_by_axis_1e18_per_ohm_m_s": {"best conducting": {"300 K": [0.067, 0.67, 6.4, 49], "600 K": [0.059, 0.59, 5.7, 45], "900 K": [0.051, 0.51, 5.0, 42]}, "second": {"300 K": [0.044, 0.44, 4.2, 32], "600 K": [0.039, 0.39, 3.7, 30], "900 K": [0.034, 0.34, 3.3, 28]}, "third": {"300 K": [0.012, 0.12, 1.2, 10], "600 K": [0.012, 0.12, 1.1, 9.8], "900 K": [0.011, 0.11, 1.1, 9.3]}}, "undoped_seebeck_coefficient_microvolt_per_K": {"900 K": -108}, "undoped_seebeck_coefficient_with_scattering_by_density_of_states_microvolt_per_K": {"900 K": -220}, "undoped_seebeck_coefficient_by_axis_microvolt_per_K": {"best conducting": {"900 K": -264}, "second": {"900 K": 146}, "third": {"900 K": -334}}, "undoped_conductivity_over_relaxation_time_1e18_per_ohm_m_s": {"900 K": 0.00017}, "undoped_conductivity_over_relaxation_time_by_axis_1e18_per_ohm_m_s": {"best conducting": {"900 K": 0.00022}, "second": {"900 K": 0.0002}, "third": {"900 K": 7.7e-05}}, "undoped_carriers_of_each_sign_per_cm3": {"900 K": 2400000000000000.0}, "fermi_level_below_the_valence_band_top_eV": {"300 K": [-0.09, -0.03, 0.05, 0.21], "600 K": [-0.25, -0.13, 0.0, 0.2], "900 K": [-0.43, -0.25, -0.07, 0.18]}, "conductivity_mass_in_electron_masses": {"300 K": [0.68, 0.69, 0.71, 0.93], "600 K": [0.77, 0.78, 0.8, 0.99], "900 K": [0.88, 0.88, 0.9, 1.1]}, "seebeck_mass_in_electron_masses": {"300 K": [1.3, 1.3, 1.4, 1.6], "600 K": [1.5, 1.5, 1.5, 1.5], "900 K": [1.5, 1.5, 1.5, 1.4]}, "highest_power_factor_over_relaxation_time_1e10_W_per_m_K2_s": {"300 K": 10, "600 K": 27, "900 K": 39}, "doping_at_that_power_factor_per_cm3": {"300 K": 3e+20, "600 K": 4e+20, "900 K": 5e+20}, "seebeck_coefficient_at_that_power_factor_microvolt_per_K": {"300 K": 96, "600 K": 148, "900 K": 167}, "with_a_coefficient_of_at_least_100_microvolt_per_K": {"highest_power_factor_over_relaxation_time_1e10_W_per_m_K2_s": {"300 K": 10}, "doping_at_that_power_factor_per_cm3": {"300 K": 3e+20}, "seebeck_coefficient_at_that_power_factor_microvolt_per_K": {"300 K": 101}}, "gap_of_these_bands_eV": 1.78}, "ground_state": {"method": "r²SCAN+rVV10", "program": "dft", "energy_above_hull_meV_per_atom": 90, "magnetic_order": "none"}, "notes_on_the_results": {"notes": ["The bands are r²SCAN's, corrected by a fit to HSE06's own levels at 51 k-points. Near the edges the fit misses a point that is left out of it by about 3 meV, on average.", "The bands have a gap of 1.78 eV, against a gap of 1.52 eV in r²SCAN with spin–orbit coupling.", "Within 0.3 eV of their top, the valence bands have maxima at a point near k = (0.37, 0.38, −0.23) (2 valleys), at the zone-boundary point k = (0, 0.5, −0.5) (one valley, 0.12 eV lower) and at the zone-boundary point k = (0, 0.5, −0.5) (one valley, 0.22 eV lower). Here k is in the reciprocal axes of the conventional cell. Valleys with a barrier of under 15 meV between them count as one.", "The undoped values hang on the gap, and the coefficient above all on the assumption that electrons and holes have the same relaxation time. At 900 K they hold only for a perfect crystal, since a real one's defects can outnumber so few carriers. At 900 K the coefficient can be tens of μV/K off, since the sums count no state over 18 kT from the Fermi level. At 300 and 600 K the gap is too wide for the sums to give them.", "The highest power factor is sought among the dopings of 10¹⁷ to 10²¹ per cm³ that give the coefficient the carriers' own sign, and leave the Fermi level within 0.5 eV of the gap. At 300 K its coefficient is under 100 μV/K in size, so the carriers' own conduction of heat would leave a poor thermoelectric.", "The remaining notes are on the crystal's structure and ground state.", "Another structure of this formula, one built by analogy with a form of Tl₂SiS₃, in space group P-1 too but with its atoms arranged differently, lies 6 meV per atom below the crystal."]}, "run_times": {"this_property": ["r²SCAN single point (12 atoms, 36 k-points): 9 s on 4 vCPUs (AMD EPYC).", "r²SCAN single point (12 atoms, 144 k-points): 8 s on 16 vCPUs (AMD EPYC).", "r²SCAN single point with band energies, 3 runs (12 atoms, 36 k-points): from 8 s (bands at 45 k-points) to 12 s (bands at 151 k-points) on 16 vCPUs (AMD EPYC), summing to 29 s.", "r²SCAN+SOC single point with band energies, 9 runs (12 atoms, 36 k-points): from 10 s (bands at 13 k-points) to 48 s (bands at 133 k-points) on 16 vCPUs, summing to 4.3 min.", "Gaussian-process model of a hybrid's correction to the bands, 3 runs: 2 s each on 4 vCPUs (Intel Xeon), summing to 6 s.", "HSE06+SOC single point with band energies, 2 runs (12 atoms, 12 k-points, light settings): 78 s (bands at 24 k-points) and 97 s (bands at 19 k-points) on 16 vCPUs (AMD EPYC).", "BoltzTraP2, band interpolation and Boltzmann transport (12 atoms, 9 bands, 601 irreducible k-points): 7 s on 4 vCPUs (Intel Xeon).", "BoltzTraP2, band interpolation and search for valleys (12 atoms, 9 bands, 601 irreducible k-points): 4 s on 4 vCPUs (Intel Xeon).", "Together these used 2.1 vCPU-hours."]}}